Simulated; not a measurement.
{"formula": "Ti", "space_group": "P6_3/mmc", "property": "relaxed structure and ground state", "method": {"name": "r²SCAN0", "program": "dft", "in_general": "The crystal is relaxed with density functional theory in a plane-wave PAW code, using r²SCAN0, a hybrid of r²SCAN with a quarter of exact exchange, with spin. DFT starts from a learned potential's guess (PET-MAD or PET-OMat) where that lies near the starting structure, and from the starting structure too where the guess goes far. A few collinear magnetic orders are tried wherever a moment survives, and the relaxation keeps the starting symmetry unless such an order lowers it. All this is at 0 K, for perfectly ordered crystals, without zero-point energy, spin–orbit coupling, a Hubbard U or long-range dispersion forces. Here r²SCAN relaxes each crystal first and searches its magnetic orders. r²SCAN0 then relaxes it again on a coarser k-mesh, and its energy is corrected to the usual mesh by the change that r²SCAN shows between the two. In HSE06, where we tested it, that leaves an error of about 2 meV per atom in an insulator, and up to 20 in a metal. Where both functionals give a crystal no moments and a gap of over 0.15 eV, and r²SCAN shows that the coarser mesh displaces its structure, that is corrected in the same way."}, "notes": ["r²SCAN0 began from r²SCAN's result, and ran on a coarser k-mesh. Its energy is corrected to the usual mesh by the change that r²SCAN shows between the two, which in a metal leaves it uncertain by 5 to 20 meV per atom."], "structure": {"cell": {"a": 2.925, "c": 4.63}, "sites": [["Ti", "2c", "1/3", "2/3", 0.25]], "relaxed_in": "r²SCAN0", "starting_structure": "a measured one from the Crystallography Open Database", "before_relaxation": {"space_group": "P6_3/mmc", "cell": {"a": 2.95, "c": 4.686}, "sites": [["Ti", "2c", "1/3", "2/3", 0.25]]}}, "values": {"volume_Å3_per_atom": 17.15, "density_g_per_cm3": 4.63, "formation_energy_eV_per_atom": 0.099, "band_gap_eV": 0.0, "magnetic_order": "none"}, "measured": ["Measured at an unlisted temperature: a = 2.950 Å and c = 4.686 Å (Acta Geologica Sinica 87, 1275, 2013; COD 9017383). The relaxed volume is 2.9% smaller."], "notes_on_the_results": {"notes": ["Relaxed Ti: space group P6_3/mmc, 2 atoms in the primitive cell, 17.15 Å³ per atom, 4.63 g/cm³", "Neighbours: Ti has 12 Ti (6 at 2.87 and 6 at 2.93 Å) [anticuboctahedron].", "Formation energy: 0.099 eV per atom, from ω-Ti (space group P6/mmm, ferrimagnetic in the lowest state that our search found in r²SCAN0, unlike the real metal; r²SCAN0 puts this form 99 meV per atom lower than hcp Ti).", "Magnetism: no moments. No lower state with moments came from a search in r²SCAN, or from a start with high spins in r²SCAN0.", "r²SCAN had relaxed the crystal to 17.30 Å³ per atom.", "Band gap (r²SCAN0): none, so it is a metal."]}, "run_times": {"this_calculation": ["r²SCAN single point, 5 runs (2 atoms): from 3 s (1,764 k-points, light settings) to 9 s (7,406 k-points) on 4 vCPUs (Intel Xeon), summing to 27 s.", "r²SCAN relaxation, 2 runs (2 atoms): 5 s (3,179 k-points, 6 steps) and 10 s (7,406 k-points, 4 steps) on 4 vCPUs (Intel Xeon).", "r²SCAN0 single point, 3 runs (2 atoms, 1,521 k-points): from 58 s to 7.3 min (spin-polarised) on 16 vCPUs, summing to 9.5 min.", "r²SCAN0 relaxation (2 atoms, 1,521 k-points, 4 steps): 3.2 min on 16 vCPUs (Intel Xeon).", "Together these used 3.5 vCPU-hours."]}}